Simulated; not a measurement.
{"film": "amorphous In–Ga–Zn oxide (In:Ga:Zn = 1:1:2)", "defect": "one added H", "method": "Plane-wave PAW DFT in VASP 6.6.1, with the potentials In_d, Ga_d_GW, Zn, O and H, at 450 eV, in a periodic amorphous cell of about 72 metal atoms, made self-consistent at the one k-point (¼, ¼, ¼). Each run begins with a rough one in PBEsol, which in a charged cell gives a BRMIX warning, as it starts from neutral atoms. Every run is a single point at a structure that r²SCAN relaxed in our DFT code, in a cell that a learned potential had quenched. A defect's structure is a minimum from a search about one site. It needn't be the lowest there, nor its charge the stable one. The cell has one defect for about 100 O, and a uniform background cancels any charge. Its O are matched to the perfect film's by the least movement, which also names any vacant site, and a distance from the defect is from the nearest of that site and its H. r²SCAN and LAK are meta-GGAs, and HSE06 is a screened hybrid. A quadrupole coupling, as NMR sees it, is C_Q = eQV_zz/h, where V_zz is the largest principal value in size of the electric field gradient at the nucleus, with the atoms at rest and no spin. η is that tensor's asymmetry, from 0 to 1, and near 1 the sign of C_Q means little. Q is 2.85783 for ²H, −25.58 for ¹⁷O, 772 for ¹¹⁵In, 107 for ⁷¹Ga and 122 for ⁶⁷Zn, in mb (Pyykkö, Mol. Phys. 116, 1328, 2018), the last good to 8%. The cores are frozen, so their polarisation is left out. The atoms described are any H, any hydroxyl's O, the nearest metal to any H on metal and, where electrons are trapped, the nearby metal or pair of metals whose spheres gain most s electrons in r²SCAN. Beside an H, those must also match the metals that hold the electrons in our DFT code. If that leaves no O or no metal, the most changed one is added, which is that within 4 Å whose 1s level the defect moves most, up or down. In, Ga and Zn count as bonded to O within 2.65, 2.35 and 2.5 Å, and to H within 2.45, 2.2 and 2.25, and H to O within 1.3.", "film's_making": "The film is modelled by 8 cubic, periodic and stoichiometric cells of 162 atoms, with no surface and no hydrogen of their own. A learned potential cooled each from a melt, at 30 K/ps from 1,900 to 700 K, at no pressure. Most compositions were cooled more slowly, but those like this one then tend to crystallise. r²SCAN relaxed the cells to zero pressure, though a cube keeps a shear stress of about 1 GPa, and aged them: it put a vacancy (neutral, and +2) or a proton at each O, or a hydride beside each metal atom, relaxed, undid that and relaxed again, and kept any form that was over 0.04 eV lower with no O–O or metal–metal bond. A wider search can still find lower ones. A sputtered or ALD film isn't made so, and its structure may differ.", "known_errors": "Against PySCF's r²SCAN with all electrons in 11 small molecules, the gradients at In, Ga and Zn were on average 10 to 12% too small with the usual potentials, and 2 to 4% with semicore ones, which free the next s and p shells. With either they were about 4% too small at O, and 3% too large at H. In four cells of amorphous InGaZnO₄, semicore potentials raised In's by 10%, Ga's by 9% and Zn's by 4%. No value here is corrected for that. In five defects' cells with the usual potentials, a cutoff of 600 eV or four k-points moved an element's in r²SCAN by under 1% on average. No larger cell was tried, and no second code has repeated a film.", "lab_check": "Against seven measured couplings of Zn, Ga and O in crystalline oxides and hydroxides, r²SCAN's median miss was 20%, which misses our bar of 15%, LAK's 20% and HSE06's 18%. r²SCAN's were 20 to 26% too small at three Ga, 43% at the one Zn, and up to 17% too large at three O. With semicore potentials, which we tried afterwards, its median miss was 18%. We found none at In or H, or in a film.", "series": "Quadrupole couplings: added H atoms in amorphous In–Ga–Zn oxide (In:Ga:Zn = 1:1:2)", "cell": {"name": "cell 7, site 108", "atoms_with_no_defect": "In18 Ga18 Zn36 O90", "side_Å": 12.91, "film's_density_g/cm³": 5.67}, "charge": "+1", "hydrogen_is": "a hydroxyl", "atoms_within_4_Å_of_the_defect_or_described_below,_by_their_numbers_in_this_cell,_xyz_in_Å": "H 162: 0.00 0.00 0.00; O 144: 0.84 0.11 -0.46; O 108: -2.38 0.40 -0.28; O 101: -0.89 -1.18 2.09; In 5: 1.06 2.08 -1.37; In 7: 2.73 0.39 0.61; O 84: -0.83 -1.48 -2.31; Zn 48: -0.01 -2.61 1.22; Zn 51: -0.23 0.39 2.88; Ga 35: -2.46 -0.76 -1.68; O 100: 1.90 0.49 2.61; O 147: 1.97 2.52 0.68; Zn 52: -2.29 2.32 -0.76; O 86: -0.69 3.20 -1.21; O 87: 1.89 -2.43 1.81; O 151: 3.17 1.25 -1.37; O 122: 0.44 1.53 -3.32; O 118: -0.45 2.32 2.83; In 11: 0.41 -0.51 -3.71; O 146: -0.85 -3.70 -0.14; Ga 26: -0.50 -3.27 -1.90; Zn 58: -3.53 1.05 1.18; Ga 21: -2.58 -1.64 2.55", "about_this_form": ["The perfect film here is a lower form of the cell, to which the search for this defect led."], "nuclei": [{"nucleus": "²H of atom 162", "is": "a hydroxyl's H", "neighbours_(and_how_many_O_each_metal_has)": "nearest O at 0.970 and 2.43 Å; its O has In at 2.18 Å (6 O), In at 2.19 Å (6 O)", "C_Q_MHz": {"r²SCAN": 0.289, "LAK": 0.29, "HSE06": 0.29}, "η": {"r²SCAN": 0.03, "LAK": 0.03, "HSE06": 0.03}}, {"nucleus": "¹⁷O of atom 144", "is": "a hydroxyl's O", "neighbours_(and_how_many_O_each_metal_has)": "In at 2.18 Å (6 O), In at 2.19 Å (6 O); H at 0.970 Å", "from_the_defect_Å": 0.97, "in_the_perfect_film": "In at 2.09 Å (5 O), In at 2.11 Å (6 O), In at 2.18 Å (5 O)", "moved_from_there_Å": 0.76, "in_the_perfect_film_in_r²SCAN": {"C_Q_MHz": 4.79, "η": 0.48}, "C_Q_MHz": {"r²SCAN": -6.56, "LAK": -6.71, "HSE06": -6.63}, "η": {"r²SCAN": 0.74, "LAK": 0.69, "HSE06": 0.75}}, {"nucleus": "¹¹⁵In of atom 5", "is": "the most changed metal within 4 Å", "neighbours": "O at 2.08, 2.11, 2.17, 2.18, 2.26 and 2.28 Å; nearest metal In at 3.09 Å", "from_the_defect_Å": 2.71, "in_the_perfect_film": "O at 2.04, 2.09, 2.13, 2.14 and 2.16 Å; nearest metal In at 3.15 Å", "moved_from_there_Å": 0.22, "in_the_perfect_film_in_r²SCAN": {"C_Q_MHz": 199, "η": 0.81}, "C_Q_MHz": {"r²SCAN": -100, "LAK": -98, "HSE06": -107}, "η": {"r²SCAN": 0.53, "LAK": 0.53, "HSE06": 0.53}}], "other_atoms_within_4_Å": {"columns": "the atom (and its neighbours), its distance from the defect in Å, C_Q in MHz in the perfect film in r²SCAN, the same here in r²SCAN, LAK and HSE06, and η here in r²SCAN", "rows": ["O 108 (GaZn2) 2.43 -4.85 -4.56 -4.28 -4.74 0.80", "O 101 (GaZn2) 2.55 5.32 5.18 4.79 5.37 0.26", "In 7 (6 O) 2.82 226 223 222 234 0.60", "O 84 (InGa2) 2.87 6.12 6.21 5.84 6.43 0.08", "Zn 48 (4 O) 2.88 30.7 29.5 30.1 30.2 0.47", "Zn 51 (4 O) 2.92 -28.2 -26.6 -26.8 -27.9 0.73", "Ga 35 (4 O) 3.08 -10.7 -12.5 -12.6 -13.1 0.71", "O 100 (In3Zn) 3.26 2.26 2.74 2.39 3.01 0.44", "O 147 (In4) 3.26 -3.12 -3.59 -3.35 -3.76 0.16", "Zn 52 (4 O) 3.35 -15.4 -17.9 -18.0 -18.5 0.68", "O 86 (InGaZn) 3.48 5.38 5.51 5.02 5.75 0.48", "O 87 (InGaZn) 3.57 4.06 3.81 3.59 3.98 0.76", "O 151 (In3Zn) 3.67 2.13 -2.14 -2.01 -2.18 0.50", "O 122 (In2Ga) 3.68 4.16 5.17 4.74 5.44 0.40", "O 118 (InGaZn2) 3.69 2.02 1.99 1.83 2.09 0.65", "In 11 (5 O) 3.77 217 141 140 150 0.64", "O 146 (GaZn2) 3.80 2.80 2.92 2.71 3.04 0.46", "Ga 26 (4 O) 3.81 7.8 8.8 8.7 9.3 0.27", "Zn 58 (4 O) 3.87 20.0 22.2 22.6 22.6 0.15", "Ga 21 (4 O) 3.98 -13.1 -12.3 -12.3 -13.0 0.69"]}, "run_times": ["r²SCAN ground state, with core levels and field gradients, in VASP, 2 runs (162 to 163 atoms): 679 to 815 s each on 16 vCPUs (AMD EPYC).", "LAK ground state, with core levels and field gradients, in VASP (163 atoms): 820 s on 16 vCPUs (AMD EPYC).", "HSE06 ground state, with core levels and field gradients, in VASP (163 atoms): 2,794 s on 16 vCPUs (AMD EPYC)."]}